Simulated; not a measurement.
{"formula": "Y2Si2O7", "space_group": "P2_1/c", "property": "pair of antisites", "of": {"defect": "Si and Y on each other's sites", "charge": 0}, "method": {"name": "r²SCAN supercell, relaxed in a fixed cell", "program": "dft", "known_error": "It wasn't checked against measurement; in our tests larger cells changed it by up to 0.52 eV, and may change it by more where the two atoms aren't neighbours or leave their sites."}, "notes": ["Two nearby atoms of unlike elements, from among Si and Y, were exchanged in a supercell of 88 atoms that repeats every 10.4 Å, and all atoms were relaxed in the fixed cell.", "Only the neutral defect was calculated, though in a crystal with a gap a charged one may cost less.", "The remaining notes are on the crystal's structure and ground state.", "The gap in r²SCAN is typically 20 to 30% too narrow, by our tests."], "structure": {"cell": {"a": 4.701, "b": 10.852, "c": 5.595, "beta": 96.09}, "sites": [["Y", "4e", 0.388, 0.1507, 0.5927], ["Si", "4e", 0.1405, 0.6118, 0.3566], ["O", "2a", 0, 0, 0], ["O", "4e", 0.1178, 0.2019, 0.2512], ["O", "4e", 0.2946, 0.5513, 0.135], ["O", "4e", 0.3771, 0.6823, 0.5399]], "relaxed_in": "r²SCAN", "starting_structure": "a calculated one from the Materials Project"}, "values": {"energy_to_exchange_two_nearby_atoms_eV": 4.87}, "ground_state": {"method": "r²SCAN", "program": "dft", "energy_above_hull_meV_per_atom": 0, "magnetic_order": "none"}, "notes_on_the_results": {"notes": ["The cheapest pair is Si–Y (3.47 Å), whose exchange takes 4.87 eV.", "The mean distance to the atoms that were nearest to each site goes from 1.63 to 2.11 Å with Y on Si's site (4 O, which end at 2.05 to 2.23 Å) and from 2.27 to 2.12 Å with Si on Y's site (6 O, which end at 1.59 to 3.40 Å). Those atoms are each site's nearest before the swap, and needn't be so afterwards. The distances that shorten by 0.4 Å or more, to under 3.6 Å, are 3 O–Si from 2.27 to 1.65 Å, 1 O–Si from 2.25 to 1.69 Å, 2 O–Y from 3.47 to 2.51 Å, 1 O–Y from 3.47 to 3.07 Å, 1 O–Y from 3.70 to 3.25 Å, 1 O–Y from 3.84 to 3.42 Å and 14 more, which may include new bonds. In all, 1 Si and 4 O move by 0.6 to 1.2 Å.", "The crystal's gap in r²SCAN is 5.62 eV, and the swap leaves no level deep in it, and no free electrons or holes. Its filled levels lie up to about 0.1 eV above the valence band.", "A learned potential (PET-OMat) gave DFT its first guesses, and found no other low minimum by pushing the atoms around this pair, leaving aside any in which it goes back. Also relaxed: Si–Y (3.62 Å) from a pushed guess, 0.24 eV higher; Si–Y (3.39 Å), 0.28 eV higher; Si–Y (3.61 Å), 0.29 eV higher; Si–Y (3.62 Å) from its first guess, 0.38 eV higher; Si–Y (3.37 Å) from a pushed guess, 0.50 eV higher; Si–Y (3.37 Å) from its first guess, 0.64 eV higher; Si–Y (3.55 Å), 0.74 eV higher."]}, "run_times": {"this_property": ["The learned potential PET-OMat, relaxations of a supercell with an antisite pair (88 atoms, 6 defect positions): 4.6 min on 16 vCPUs (AMD EPYC).", "r²SCAN relaxation in a fixed cell, 9 runs (88 atoms, 6 k-points): from 30 s (6 steps) to 57 s (10 steps) on 16 vCPUs (AMD EPYC), summing to 6.3 min.", "r²SCAN single point, 18 runs: from 12 s (22 atoms, 64 k-points) to 47 s (88 atoms, 16 k-points) on 16 vCPUs (AMD EPYC), summing to 11 min.", "r²SCAN single point (22 atoms, 24 k-points): 11 s on 4 vCPUs (AMD EPYC).", "Together these used 5.9 vCPU-hours.", "Its runs, timed or not, include those on the perfect crystal."]}}